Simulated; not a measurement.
{"formula": "NaBiB2O5", "space_group": "C2", "property": "refractive index and optical absorption", "method": {"name": "r²SCAN with spin–orbit coupling, by independent particles, with the shift that would give HSE06's gap without the coupling, and without excitons, local fields or phonons", "program": "dft", "known_error": "In our tests it missed 15 measured gaps of compounds of Tl, Pb or Bi by 0.4 eV on average, mostly too low, and eight refractive indices were 4% too high."}, "notes": ["Each transition is smeared by 0.1 eV, which limits how well an onset is placed.", "Local fields, which are strong in a molecule or a molecular ion, would lower the index most along its bonds, and can halve the birefringence.", "The remaining notes are on the crystal's structure and ground state.", "With spin–orbit coupling a gap in r²SCAN is usually too narrow, so it needn't be nearer the real one than the gap without."], "structure": {"cell": {"a": 6.33, "b": 9.939, "c": 3.844, "beta": 91.4}, "sites": [["Na", "2a", 0, 0, 0], ["Bi", "2b", 0, 0.329, 0.5], ["B", "4c", 0.1829, 0.7126, 0.9045], ["O", "2a", 0, 0.6474, 0], ["O", "4c", 0.1847, 0.155, 0.3298], ["O", "4c", 0.2436, 0.8346, 0.0414]], "relaxed_in": "r²SCAN", "starting_structure": "a calculated one from the Alexandria database"}, "values": {"refractive_index_at_long_wavelengths": 1.79, "electronic_permittivity": 3.22, "refractive_index_at_589_nm": 1.83, "refractive_index_at_589_nm_by_polarisation": {"along b": 1.77, "at 39° from c": 1.82, "at 38° from a": 1.91}, "birefringence_at_long_wavelengths": 0.126, "birefringence_at_589_nm": 0.142, "abbe_number": 29, "onset_of_direct_absorption_at_1_per_μm_eV": 4.96, "onset_above_band_gap_eV": 0.0, "onset_of_direct_absorption_at_10_per_μm_eV": 5.1, "direct_absorption_at_589_nm_per_μm": 0, "efficiency_of_an_ideal_solar_cell_0.5_μm_thick_by_direct_absorption_percent": 0.0}, "ground_state": {"method": "r²SCAN", "program": "dft", "energy_above_hull_meV_per_atom": 70, "magnetic_order": "none"}, "notes_on_the_results": {"notes": ["Every transition is moved up by 0.87 eV, which without the coupling would make the least direct gap 5.48 eV, as in HSE06. The coupling narrows r²SCAN's least direct gap by 0.52 eV, to 4.09 eV, which the shift makes 4.96 eV. It narrows r²SCAN's band gap by 0.49 eV, and the same change turns the 5.44 eV in HSE06 into 4.95 eV.", "All polarisations reach 1 per μm together, at 4.96 eV.", "Up to 12 eV, the mean ε₂, smoothed by 0.1 eV, has peaks of 3.9 at 5.7 eV, 4.0 at 7.9 eV and 3.2 at 9.6 eV.", "Without the coupling, by the same functional and shift, absorption would reach 1 per μm at 5.48 eV, which is 0.04 eV above its band gap of 5.44 eV; the spread between polarisations would be 0.27 eV; the index at 589 nm would be 1.81; the Abbe number would be 34.4; a film's efficiency would be 0.0%.", "The remaining notes are on the crystal's structure and ground state.", "Without spin–orbit coupling, a wide gap in r²SCAN of an oxide of Bi is typically within about 10% of the measured edge of absorption."]}, "run_times": {"this_property": ["r²SCAN single point (9 atoms, 80 k-points): 13 s on 4 vCPUs (Intel Xeon).", "HSE06 single point with band energies (9 atoms, 45 k-points, bands at 6 k-points): 5 s on 16 vCPUs (AMD EPYC).", "r²SCAN+SOC single point with band energies (9 atoms, 80 k-points, with a search for the band edges over many further k-points): 10 s on 16 vCPUs (Intel Xeon).", "r²SCAN+SOC single point with independent-particle optics (9 atoms, 250 k-points, 6,750-point k-mesh for the optics, 114 bands): 4.3 min on 16 vCPUs (AMD EPYC).", "r²SCAN single point with independent-particle optics (9 atoms, 250 k-points, 6,750-point k-mesh for the optics, 57 bands): 1.9 min on 16 vCPUs (Intel Xeon).", "r²SCAN single point with independent-particle optics (9 atoms, 144 k-points, 72-point k-mesh for the optics, 57 bands, k·p interpolation between the k-points): 37 s on 4 vCPUs (Intel Xeon).", "Together these used 1.8 vCPU-hours."]}}